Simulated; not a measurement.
{"formula": "Na3LiNp2O6", "space_group": "C2/m", "property": "relaxed structure and formation energy", "method": {"name": "r²SCAN+U (U = 1 eV on Np)", "program": "dft", "known_error": "On 18 oxides and halides of Np and Pu in our tests, each left out of the fit of its elements' energies, it missed measured formation enthalpies by 0.04 eV per atom on average, but, partly against estimated enthalpies, it put some halides 0.05 to 0.27 too low."}, "notes": ["A learned potential took the relaxation's first steps, and DFT finished it. No distortion of lower symmetry was looked for, except any that an order of spins or orbitals brings, so the crystal may be unstable against one.", "The values with spin–orbit coupling rest on a further run, with no atom moved and the spins started along c. All the others leave it out.", "The hull is built from a list of measured and predicted phases of these elements, in the same method. Most of those were relaxed by a learned potential and then loosely by DFT, which in a few left the potential's cell as it was.", "The energies of the metals with a U, and of O₂, F₂ and Cl₂, each have a shift that is fitted to measured formation enthalpies.", "A label such as Na1 counts that element's sites, in the structure's order.", "The formation energy is relative to bcc Na, bcc Li, Np's fitted energy and O₂'s fitted energy.", "Our list of phases has no other structure of this formula, so none was compared.", "The moments on neptunium are the spins alone, without the orbital moment, which opposes the spin and is usually as large or larger. The real moments on neptunium, and their order, may be quite different, or they may vanish.", "Neptunium has no stable isotope, so this crystal is radioactive.", "The formation energy isn't corrected for spin–orbit coupling.", "In our tests on NpO₂ and PuO₂, the gap in r²SCAN+U was 0.9 to 1.4 eV too narrow (against the measured gaps in McCleskey et al., J. Appl. Phys. 113, 013515, 2013).", "With spin–orbit coupling a gap in r²SCAN+U is usually too narrow, so it needn't be nearer the real one than the gap without.", "r²SCAN+U can choose the wrong magnetic order, or give one to a crystal that really has none."], "caution": "Some of these results are doubtful; see the notes after them.", "structure": {"cell": {"a": 5.899, "b": 10.204, "c": 5.812, "beta": 109.6}, "sites": [["Na", "2a", 0, 0, 0], ["Na", "4g", 0, 0.346, 0], ["Li", "2d", 0, 0.5, 0.5], ["Np", "4h", 0, 0.1672, 0.5], ["O", "4i", 0.2222, 0, 0.7197], ["O", "8j", 0.2484, 0.3244, 0.7181]], "relaxed_in": "r²SCAN+U (U = 1 eV on Np)", "before_relaxation": {"source": "a calculated one from the Alexandria database", "space_group": "C2/m", "cell": {"a": 5.856, "b": 10.129, "c": 5.891, "beta": 109.25}, "sites": [["Na", "2a", 0, 0, 0], ["Na", "4g", 0, 0.3444, 0], ["Li", "2d", 0, 0.5, 0.5], ["Np", "4h", 0, 0.1671, 0.5], ["O", "4i", 0.2214, 0, 0.7171], ["O", "8j", 0.2475, 0.3243, 0.715]]}}, "values": {"formation_energy_eV_per_atom": -2.68, "energy_above_hull_meV_per_atom": 38, "band_gap_eV": 1.89, "gap_is_direct": false, "least_direct_gap_eV": 2.01, "density_g_per_cm3": 6.51, "volume_Å3_per_atom": 13.73, "magnetic_order": "ferromagnetic", "kind_of_order_is_decided_in_this_method": false, "net_moment_μB_per_formula_unit": 6.0, "band_gap_with_spin_orbit_eV": 1.67, "dimensions_of_bonding": 3, "is_polar": false, "nearest_neighbours_Å": {"Np–O": 2.25, "Li–O": 2.39, "Na–O": 2.41}, "neighbours": {"Na1": "6 O (2 at 2.41 and 4 at 2.54 Å) [NaO₆ octahedron, angles 84 to 96°]", "Na2": "6 O (2 at 2.45, 2 at 2.51 and 2 at 2.55 Å) [NaO₆ octahedron, angles 82 to 100°]", "Li": "6 O at 2.39 Å [LiO₆ octahedron, angles 83 to 97°]", "Np": "6 O (4 at 2.25 and 2 at 2.27 Å) [NpO₆ octahedron, angles 82 to 95°]", "O1": "2 Np at 2.27 Å, 1 Li at 2.39 Å and 3 Na (1 at 2.41 and 2 at 2.45 Å)", "O2": "2 Np at 2.25 Å, 1 Li at 2.39 Å and 3 Na (1 at 2.51, 1 at 2.54 and 1 at 2.55 Å)"}, "shortest_distances_of_other_pairs_Å": {"Na–Na": 3.14, "Na–Li": 3.3, "Na–Np": 3.37, "Li–Np": 3.4, "Np–Np": 3.4}, "lowest_mixture_of_other_formulas": [{"formula": "Na2NpO3", "space_group": "C2/m", "share_of_atoms": 0.75, "formation_energy_eV_per_atom": -2.675, "structure_is_from": "Alexandria"}, {"formula": "Li2O", "space_group": "Fm-3m", "share_of_atoms": 0.125, "formation_energy_eV_per_atom": -2.031, "structure_is_from": "the Materials Project"}, {"formula": "NpO2", "space_group": "Fm-3m", "share_of_atoms": 0.125, "formation_energy_eV_per_atom": -3.662, "structure_is_from": "the Materials Project"}], "energy_above_that_mixture_meV_per_atom": 38}, "notes_on_the_results": {"notes": ["Through its 6 O, each Na shares edges with 6 Na, 2 Li and 4 Np, and corners with 2 Li and 4 Np. Through its 6 O, Li shares edges with 6 Na and 6 Np, and corners with 6 Na. Through its 6 O, Np shares edges with 6 Na, 3 Li and 3 Np, and corners with 6 Na.", "The magnetic order is undecided, since the lowest states are too close to rank with confidence.", "Occupations of the f shells' natural orbitals, out of 1 for each spin, with U = 1 eV on Np: Np, majority 0.99 × 3, 0.16, 0.13 × 2, 0.00 and minority 0.12, 0.09 × 2, 0.04, 0.03 × 2, 0.00. These 5f orbitals are found without spin–orbit coupling, which would mix them, so the real states are combinations of them.", "The electrons with a U may settle in several states, and this is the lowest that a search found in this cell.", "The band gap is indirect, from a point near k = (0.56, 0, −0.39) to Γ. Both edges of the gap belong to the majority spin. The least direct gap within one spin lies at a point near k = (0.28, 0.17, −0.22). Here k is in the reciprocal axes of the conventional cell."]}, "run_times": {"relaxation_and_ground_state": ["The learned potential PET-OMat, first guess at the structure, which DFT may not use (12 atoms): 7 s on 4 vCPUs (AMD EPYC).", "r²SCAN+U single point, 13 runs: from 22 s (12 atoms, 63 k-points, spin-polarised) to 56 s (12 atoms, 4×4×4 k-mesh, spin-polarised, light settings) on 4 vCPUs, summing to 8.4 min.", "r²SCAN+U single point, 9 runs (spin-polarised): from 16 s (24 atoms, 32 k-points, light settings) to 12 min (48 atoms, 96 k-points) on 16 vCPUs (Intel Xeon), summing to 18 min.", "r²SCAN+U search for the lowest filling of the orbitals, 2 runs (12 atoms, 3×3×3 k-mesh, spin-polarised, light settings): 13 s to 2.7 min each on 4 vCPUs (Intel Xeon).", "r²SCAN+U relaxation (12 atoms, 63 k-points, spin-polarised, 6 steps): 45 s on 16 vCPUs (Intel Xeon).", "r²SCAN+U single point with band energies, 2 runs (12 atoms, 384 k-points, spin-polarised): 61 s (bands at 44 k-points) and 75 s (bands at 95 k-points) on 16 vCPUs (Intel Xeon).", "r²SCAN+U single point with band energies (12 atoms, 36 k-points, bands at 17 k-points, spin-polarised): 49 s on 4 vCPUs (Intel Xeon).", "r²SCAN+U+SOC single point with band energies, 2 runs (12 atoms, 36 k-points): 56 s (bands at 17 k-points) and 3.9 min (with a search for the band edges over many further k-points) on 16 vCPUs (Intel Xeon).", "Together these used 7.8 vCPU-hours."]}}